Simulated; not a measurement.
{"formula": "Fe6Ge2N", "space_group": "P4/mmm", "property": "magnetic ground state among collinear orders", "method": {"name": "r²SCAN", "program": "dft", "known_error": "On metals of V to Ni other than oxides and halides in our tests, it told rightly whether a magnet has a net moment or is an antiferromagnet in 82 of 96, made strong magnets' net moments 14% too large on average, and gave moments to 13 of 22 that have no magnetic order. Its competing phases and elements may have used any of our builds. Put on one zero, their energies agreed within 0.13 meV per atom in nine of ten, but about one magnetic run in fifty ended in another state."}, "notes": ["The moments are spins alone, and a site's is that within a sphere whose radius is about 0.4 of its atom's shortest bond.", "A label such as Fe1 counts that element's sites, in the structure's order.", "The polarisation is averaged over about 0.1 eV.", "Moments that are too large can reverse the polarisation's sign, as they do in iron.", "In our tests r²SCAN made most magnetic metals' net moments too large, a few by over half. A weak moment can be several times too large, and even a large one may not be real."], "caution": "Some of these results are doubtful; see the notes after them.", "structure": {"cell": {"a": 3.824, "c": 7.221}, "sites": [["Fe", "2e", 0, 0.5, 0.5], ["Fe", "2f", 0, 0.5, 0], ["Fe", "2g", 0, 0, 0.2744], ["Ge", "2h", 0.5, 0.5, 0.2627], ["N", "1a", 0, 0, 0]], "relaxed_in": "r²SCAN", "starting_structure": "a calculated one from the Alexandria database"}, "values": {"magnetic_order": "ferrimagnetic", "kind_of_order_is_decided_in_this_method": false, "net_moment_μB_per_formula_unit": 6.29, "magnetisation_T": 0.69, "site_moments_μB": {"Fe1": 2.75, "Fe2": -2.16, "Fe3": 2.64}, "spin_polarisation_at_fermi_level_percent": 6, "list_of_orders": [{"order": "the ground state's order (spins opposed in none of the Fe1–Fe3 pairs at 2.52 Å, none of the Fe2–Fe2 pairs at 2.67 Å, all of the Fe2–Fe3 pairs at 2.75 Å, none of the bridged Fe2–Fe2 pairs at 3.78 Å and none of the Fe3–Fe3 pairs at 3.99 Å)", "energy_meV_per_magnetic_atom": -14.9}, {"order": "parallel spins", "energy_meV_per_magnetic_atom": 0}, {"order": "spins opposed in none of the Fe1–Fe3 pairs at 2.52 Å, none of the Fe2–Fe2 pairs at 2.67 Å, half of the Fe2–Fe3 pairs at 2.75 Å, none of the bridged Fe2–Fe2 pairs at 3.78 Å and all of the Fe3–Fe3 pairs at 3.99 Å", "energy_meV_per_magnetic_atom": 5.0}, {"order": "spins opposed in half of the Fe1–Fe3 pairs at 2.52 Å, half of the Fe2–Fe2 pairs at 2.67 Å, half of the Fe2–Fe3 pairs at 2.75 Å, all of the bridged Fe2–Fe2 pairs at 3.78 Å and all of the Fe3–Fe3 pairs at 3.99 Å", "energy_meV_per_magnetic_atom": 114}]}, "ground_state": {"method": "r²SCAN", "program": "dft", "energy_above_hull_meV_per_atom": 87}, "notes_on_the_results": {"notes": ["By their coarse meshes of k-points, the list's energies can be several meV off.", "The magnetic order is undecided, since the lowest states are too close to rank with confidence. One of them has opposed spins and no net moment, and the values are for another. Spins are parallel out to 2.70 Å, and opposed in all of the Fe2–Fe3 pairs at 2.75 Å and in none of the Fe3–Fe3 pairs at 3.26 Å. The pairs that N bridges at over 140° are Fe–N–Fe at 3.82 Å (180°) and 3.96 Å (180°), all parallel.", "This is the lowest state found from 34 collinear starts. The list's distances and energies, per Fe, are from rougher runs with fewer k-points, on the structure relaxed from parallel spins. With the two compared states relaxed and with the full k-points, this state lies 18.6 meV per Fe below parallel spins. The list leaves out further states, from +5.1 up."]}}